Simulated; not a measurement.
{"formula": "Ca5Al2Sb6", "space_group": "Pbam", "property": "point defect", "of": {"defect": "Se on Sb's site", "site": ["Sb", "4h", 0.1562, 0.0939, 0.5]}, "method": {"name": "r²SCAN+rVV10 supercell at one k-point, searched from several starting structures in PBEsol, corrected for its size, and set against HSE06's band edges", "program": "VASP 6.6.1, with our DFT code for the band edges and the permittivity, and pydefect 0.10.1 for the correction"}, "caution": "Some of these results are doubtful; see the notes after them.", "values": {"host_band_gap_eV": 0.63, "stable_charges": [1, 0], "further_charges_may_be_stable": true, "transition_levels": [{"charges": "+1/0", "above_valence_band_eV": null, "below_conduction_band_eV": null}], "formation_energy_with_fermi_level_at_valence_band_top_eV": {"+1": 0.69, "0": null, "-1": 2.03}, "formation_energy_with_fermi_level_in_mid_gap_eV": 1.01, "growth_for_these_energies": {"favours_the_defect": "most", "chemical_potentials_from_elements_at_0_K_eV": {"Se": -2.71, "Sb": -0.38}, "in_equilibrium_with": ["solid AlSb from the Materials Project", "solid Ca₃AlSb₃ from the Materials Project", "solid CaSe from the Materials Project"]}, "unpaired_electrons": {"+1": 0, "0": 1}}, "structure": {"cell": {"a": 12.033, "b": 14.018, "c": 4.456}, "sites": [["Ca", "2a", 0, 0, 0], ["Ca", "4g", 0.0922, 0.2477, 0], ["Ca", "4g", 0.1742, 0.513, 0], ["Al", "4h", 0.169, 0.7117, 0.5], ["Sb", "4g", 0.1612, 0.8212, 0], ["Sb", "4h", 0.0241, 0.4002, 0.5], ["Sb", "4h", 0.1562, 0.0939, 0.5]], "relaxed_in": "r²SCAN+rVV10", "starting_structure": "a calculated one from the Materials Project"}, "ground_state": {"method": "r²SCAN+rVV10", "program": "our DFT code", "energy_above_hull_meV_per_atom": 0, "magnetic_order": "none"}, "notes_on_the_results": {"notes": ["Charges from +1 to −1 were calculated, in a supercell of 78 atoms whose images lie 12.0 Å apart. There, at one mean-value k-point, away from Γ, VASP relaxed 13 defect structures with PBEsol, and then, with r²SCAN+rVV10, the best at each charge that the defect held. A relaxation stops, often at its first step in the second functional, once it is predicted to gain under 4 meV more in the first or 8 meV in the second, and that gain is counted. One that runs out of steps may have up to 50 meV left. The size correction (after Kumagai and Oba) uses a static permittivity of 15.3 to 18.9 by axis, from our DFT code's perturbation theory with r²SCAN. That functional gives this crystal a direct gap of only 0.39 eV, so the permittivity is a rough one, from a coarse k-mesh that avoids the points of high symmetry. Of three sites it is on the one that is lowest at a charge of +1, by 0.24 and 0.51 eV in PBEsol. Its other charges were started only there, and on another site its levels may differ.", "Aligned by the mean electrostatic potential, HSE06's valence-band top lies 0.15 eV below r²SCAN+rVV10's, and its conduction-band bottom 0.12 eV above r²SCAN+rVV10's, whose gap is 0.36 eV with the supercell's settings. These values leave out spin–orbit coupling, which narrows the ground state's gap by 0.06 eV. Unless it is said below, a deep level stays put while those edges move, so its depth changes by that edge's shift.", "It isn't known whether the defect can turn negative.", "At a charge of +1, it has 1 Al at 2.53 Å and 6 Ca at 3.12 to 3.30 Å, where Sb had 1 Al at 2.67 Å and 6 Ca at 3.19 to 3.23 Å. At a charge of 0 the defect has the localised electron. It is shared by two Sb that were already bonded, and hold 27% and 24% of its orbital. Their bond lengthens from 2.85 to 3.10 Å. The first Sb's bond to Al, of 2.81 Å, shortens by 0.09 Å, and its 6 bonds to Ca, of 3.18 to 3.49 Å, shorten by between 0.01 and 0.09 Å.", "The following capture's numbers are only for information, and aren't settled, since the energy of one of its two charges isn't. At a charge of 0 the defect can capture a hole from the valence-band top, which frees 0.44 eV. The atoms then move, by 3.2 amu^½ Å in mass-weighted distance, and give 0.32 eV to phonons, so the emission peaks at 0.12 eV. Of that relaxation, 0.04 eV is the correction for the cell's size, mostly for the ions' polarisation beyond it. The motion and its forces are only those within the cell. By the forces that set off that motion, the phonons' mean energy is 20 meV, and so the Huang–Rhys factor is 16. That makes the band 0.19 eV wide at half its height in the cold, and 0.31 eV at 300 K. The two states' parabolas cross 0.01 eV up, which is the classical barrier to capture without light. Any error in HSE06's gap passes into these energies.", "At a charge of −1 the extra electrons spread widely from each of the search's usual starting structures that settled in PBEsol, whose conduction band lies too low. So four distorted starting structures were relaxed again at a k-point where that band lies 0.17 eV higher. None gave a settled structure with those electrons localised in the gap. A DX centre isn't ruled out.", "At a charge of 0 the electron is loosely trapped. In our tests such ones came out up to 1.1 eV deeper than in HSE06, so that charge's energy and levels aren't settled.", "These numbers aren't settled, and are only for information. With the Fermi level at the valence-band top, the formation energy came out at 1.13 eV at a charge of 0. A localised carrier's energy is from an orbital of the distorted cell without it, and moves with its band edge from r²SCAN to HSE06. Counted from the valence-band top, the runs put the level (+1/0) at 0.44 eV.", "At a charge of −1, where it isn't stable, the last carriers may be the band's own, which only so small a cell holds near the defect. Only the nearest neighbours are listed, so longer bonds may be left out.", "The remaining notes are on the crystal's structure and ground state.", "The ground state's band edges weren't searched for again with spin–orbit coupling, so its gap with that may be too wide.", "In r²SCAN+rVV10, a gap as narrow as this crystal's is often half the real one, or less."], "on_the_method": {"known_error": "Twenty donors' levels were 0.15 eV from measured ones on average, but the seven deeper than 0.1 eV were 0.4 off and the worst 1.4; formation energies were 0.5 eV off for Schottky and Frenkel pairs, nearly all in halides, and a like calculation of neutral oxygen vacancies was 0.8 eV off."}}, "run_times": {"this_property": ["Our DFT code, r²SCAN single point, 2 runs (26 atoms): 22 s (12 k-points) and 56 s (81 k-points) on 4 vCPUs (Intel Xeon).", "Our DFT code, r²SCAN single point with band energies (26 atoms, 40 k-points, bands at 71 k-points): 4 s on one H100 GPU.", "Our DFT code, r²SCAN single point with band energies, 2 runs (26 atoms, 40 k-points): 28 s (bands at 12 k-points) and 73 s (bands at 7 k-points) on 4 vCPUs.", "Our DFT code, HSE06 single point with band energies (26 atoms, 12 k-points, bands at 2 k-points): 4.8 min on 32 vCPUs (Intel Xeon).", "Our DFT code, r²SCAN single point with band energies (26 atoms, 32 k-points, bands at 4 k-points): 11 s on 16 vCPUs (Intel Xeon).", "Our DFT code, r²SCAN DFPT permittivity and Born charges with their ground state (26 atoms, 12 k-points): 5.2 min on 16 vCPUs (AMD EPYC).", "Our DFT code, r²SCAN DFPT Γ-point phonons with their ground state (26 atoms, 12 k-points): 36 min on 16 vCPUs (Intel Xeon).", "pydefect, finite-size charge corrections, 18 runs: 2 to 4 s each on 4 vCPUs, summing to 49 s.", "Its runs, timed or not, include those on the perfect crystal, and any on an element, but not those behind its hull of competing phases."]}}